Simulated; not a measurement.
{"formula": "PdTe2", "space_group": "P-3m1", "property": "relaxed structure and ground state", "method": {"name": "rVV10", "program": "VASP 6.6.1", "in_general": "The crystal is relaxed with density functional theory in VASP, a plane-wave PAW code, using rVV10, a nonlocal van der Waals functional, with spin. DFT starts from a learned potential's guess (PET-MAD or PET-OMat) where that lies near the starting structure, and from the starting structure too where the guess goes far. A few collinear magnetic orders are tried wherever a moment survives, and the relaxation keeps the starting symmetry unless such an order lowers it. All this is at 0 K, for perfectly ordered crystals, without zero-point energy, spin–orbit coupling or a Hubbard U. VASP gives the energies, forces and stresses, and our own optimiser moves the atoms and the cell, with the stress corrected for the finite cutoff."}, "values": {"volume_Å3_per_atom": 26.25, "density_g_per_cm3": 7.62, "formation_energy_eV_per_atom": -0.285, "band_gap_eV": 0.0, "magnetic_order": "none"}, "structure": {"cell": {"a": 4.142, "c": 5.302}, "sites": [["Pd", "1a", 0, 0, 0], ["Te", "2d", "1/3", "2/3", 0.2639]], "relaxed_in": "rVV10", "starting_structure": "a measured one from the Crystallography Open Database", "before_relaxation": {"space_group": "P-3m1", "cell": {"a": 4.024, "c": 5.113}, "sites": [["Pd", "1a", 0, 0, 0], ["Te", "2d", "1/3", "2/3", 0.2663]]}}, "measured": ["Measured at 113 K: a = 4.024 Å and c = 5.113 Å (Pell et al., Acta Crystallographica C, 1996; COD 2004955). The relaxed volume is 9.9% larger. In the measured cell, the relaxed fractional coordinates put every atom within 0.02 Å of its measured place."], "notes_on_the_results": {"notes": ["Relaxed PdTe₂: space group P-3m1, 3 atoms in the primitive cell, 26.25 Å³ per atom, 7.62 g/cm³", "Neighbours: Pd has 6 Te at 2.77 Å [PdTe₆ octahedron, angles 83 to 97°]. Te has 3 Pd at 2.77 Å.", "The strongest bonds, judged by their lengths, form layers, and the shortest contact between those is Te–Te at 3.46 Å.", "Formation energy: −0.285 eV per atom, from fcc Pd (space group Fm-3m, ferromagnetic in rVV10, unlike the real metal) and trigonal Te (space group P3_121).", "Magnetism: no moments. No lower state came from starting with parallel spins.", "Band gap (rVV10): none, so it is a metal. The density of states at the Fermi level, averaged over about 0.1 eV, is 0.52 per eV per atom."]}, "run_times": {"this_calculation": ["VASP, rVV10 single point, 3 runs (3 atoms, light settings): from 16 s (72 k-points, spin-polarised) to 43 s (384 k-points, spin-polarised) on 16 vCPUs (AMD EPYC), summing to 85 s.", "The learned potential PET-OMat, finite-difference Hessian to precondition DFT's relaxation, 2 runs (3 atoms): 8 to 11 s each on 4 vCPUs (AMD EPYC).", "VASP, rVV10 relaxation, 2 runs (3 atoms, 4 steps): 54 s (288 k-points) and 3.8 min (1,690 k-points) on 16 vCPUs (AMD EPYC).", "VASP, rVV10 single point with band energies (3 atoms, 800 k-points, bands at 208 k-points): 2.0 min on 16 vCPUs (AMD EPYC).", "Together these used 2.2 vCPU-hours."]}}